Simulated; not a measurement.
{"formula": "Ga6Al5", "space_group": "C2/m", "property": "Bader charges", "method": {"name": "r²SCAN, with Bader's analysis of the density", "program": "our DFT code", "known_error": "In our tests on over 100 crystals, our DFT code's and VASP's mean charges of an element differed by 0.01 e in the median, and by about 0.3 e at most, in perchlorates, where our DFT code's match a calculation with all the electrons."}, "notes": ["Sites are numbered by element in the order of the structure's list, and are given only where an element's atoms differ by 0.05 e or more.", "A Bader charge is not an oxidation state: in a salt it's usually smaller, and in an alloy it also counts how the atoms share the space.", "Our own script averages the atoms' charges, and gives any maximum of the density on a bond between two like atoms of a non-metal or metalloid to those atoms.", "Electrons between the atoms, as in an electride, count as an atom's unless the density has a maximum there."], "values": {"mean_charges_e": {"Ga": -0.55, "Al": 0.66}, "charges_of_unlike_sites_e": {"Ga1": -0.5, "Ga2": -0.57, "Al1": 0.54, "Al2": 0.72, "Al3": 0.66}, "mean_basin_volumes_Å3": {"Ga": 20.7, "Al": 13.7}}, "structure": {"cell": {"a": 8.122, "b": 9.825, "c": 4.998, "beta": 104.73}, "sites": [["Ga", "4i", 0.2881, 0, 0.788], ["Ga", "8j", 0.2145, 0.359, 0.6925], ["Al", "2a", 0, 0, 0], ["Al", "4g", 0, 0.2905, 0], ["Al", "4h", 0, 0.1486, 0.5]], "relaxed_in": "r²SCAN", "starting_structure": "a calculated one from the Alexandria database"}, "ground_state": {"method": "r²SCAN", "program": "our DFT code", "energy_above_hull_meV_per_atom": 100, "magnetic_order": "none"}, "run_times": {"this_property": ["Our DFT code, r²SCAN single point with Bader charges (11 atoms, 480 k-points): 13 s on 16 vCPUs (AMD EPYC)."]}}